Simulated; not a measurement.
{"formula": "K4NaNp3O12", "space_group": "Im-3m", "property": "magnetic ground state among collinear orders", "method": {"name": "r²SCAN", "program": "dft", "known_error": "On compounds of Ce, Yb and the actinides in our tests, it told rightly whether a magnet has a net moment or is an antiferromagnet in 29 of 41, and gave moments to 30 of 43 that have no magnetic order."}, "notes": ["The moments are spins alone, and a site's is that within a sphere whose radius is about 0.4 of its atom's shortest bond.", "A label such as O2 counts that element's sites, in the structure's order.", "The values with spin–orbit coupling rest on a further run, with no atom moved and the spins started along c. All the others leave it out. A small change in an actinide's spin doesn't show that the coupling matters little.", "A partly filled 5f shell has several states in r²SCAN, and a calculation can end in one that is up to 0.1 eV per atom above the lowest, with another gap and another ranking of the magnetic orders.", "The moments on neptunium are the spins alone, without the orbital moment, which opposes the spin and is usually as large or larger. The real moments on neptunium, and their order, may be quite different, or they may vanish.", "r²SCAN puts the filled 5f levels of neptunium too high and the empty ones too low, so the real gap may be much wider than r²SCAN's, as it was by 1.5 to 2 eV in our tests of three dioxides.", "With spin–orbit coupling a gap in r²SCAN is usually too narrow, so it needn't be nearer the real one than the gap without."], "caution": "Some of these results are doubtful; see the notes after them.", "structure": {"cell": {"a": 8.557}, "sites": [["K", "8c", 0.25, 0.25, 0.25], ["Na", "2a", 0, 0, 0], ["Np", "6b", 0, 0.5, 0.5], ["O", "12d", 0.25, 0, 0.5], ["O", "12e", 0.2814, 0, 0]], "relaxed_in": "r²SCAN", "starting_structure": "a calculated one from the Alexandria database"}, "values": {"magnetic_order": "antiferromagnetic", "kind_of_order_is_decided_in_this_method": true, "net_moment_μB_per_formula_unit": 0.0, "site_moments_μB": {"Np": [0.9, -0.9, 0.0], "O2": [0.04, -0.04, 0.0]}, "with_spin_orbit": {"sizes_of_spin_moments_μB": {"Np": {"from": 0.0, "to": 0.85}}}, "without_it_on_the_same_k_points": {"sizes_of_spin_moments_μB": {"Np": {"from": 0.0, "to": 0.9}}}, "list_of_orders": [{"order": "the ground state's order (spins opposed in all of the Np–Np pairs at 4.27 Å and all at 6.05 Å)", "energy_meV_per_magnetic_atom": -7.5}, {"order": "spins opposed in all of the Np–Np pairs at 4.27 Å and none at 6.05 Å", "energy_meV_per_magnetic_atom": -7.2}, {"order": "parallel spins", "energy_meV_per_magnetic_atom": 0}, {"order": "spins opposed in none of the Np–Np pairs at 4.27 Å and all at 6.05 Å", "energy_meV_per_magnetic_atom": 0.0}]}, "ground_state": {"method": "r²SCAN", "program": "dft", "energy_above_hull_meV_per_atom": 0}, "notes_on_the_results": {"notes": ["By their coarse meshes of k-points, the list's energies can be several meV off.", "Spins are opposed in all of the Np–Np pairs at 4.28 Å and in all at 6.05 Å. The spins form alternating (110) layers, 3.0 Å apart. The pairs that O bridges at over 140° are Np–O–Np at 4.28 Å (180°), all opposed.", "This is the lowest state found from 19 collinear starts. The list's distances and energies, per magnetic atom, are from rougher runs with fewer k-points, on one structure close to the final one. With the two compared states relaxed and with the full k-points, this state lies 7.5 meV per magnetic atom below parallel spins. The atoms that count as magnetic here are 2/3 of the Np.", "The starting structure's symmetry leaves electrons in a partly filled degenerate level, so strains that split it were tried too, and led to this state. Parallel spins weren't found with the same distortion, so the small difference between the two may hold more than a coupling of the spins.", "Spin–orbit coupling, which the search of orders leaves out, splits an f shell's levels by itself, so the real crystal may gain nothing by distorting.", "A distortion to a lower symmetry shifts atoms by up to 0.06 Å, which is averaged out in the structure that is given. Before that averaging, 1/3 of Np has 6 O (2 at 1.87 and 4 at 2.08 Å) and 2/3 has 6 O (2 at 1.87, 2 at 2.14 and 2 at 2.20 Å)."]}}